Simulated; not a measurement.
{"material": "amorphous SiO₂/largely crystalline HfO₂ with an oxide layer of Ge, at 10.9×10¹⁴ cations/cm²", "family": "thinner and thicker dipole layers between amorphous silica and largely crystalline hafnia", "design": {"dopant": "Ge", "codopant": null, "share": 50, "cations": 12}, "added_cations_1e14_per_cm2": {"Ge": 10.88}, "method": "Learned potentials made this structure. NEP89 quenched the two films, and PET-MAD relaxed them, and then, with every mass set to 25 u, melted the middle of the stack at 5000 K, held it at 3200 K for 4.5 ps, cooled it to 1400 K in 9 ps and then to 100 K, and relaxed it. r²SCAN at 500 eV (PAW, Γ point, dipole correction) then relaxed it for up to 12 steps, towards 0.12 eV/Å. Atoms tagged 0 stayed where the potentials put them, and those tagged 2 moved as one body. The undoped stacks' and crystalline oxides' values were calculated beforehand in the DFT code, with the same PAW files. A threshold shift is the vacuum step of a blank, which is the same stack with a layer of HfO₂, less this stack's. The blank's layer has as many cations as this one. What HSE06 adds to the blank is taken from a blank with eight. No cell was tested for whether bonds still join the silica to the hafnia.", "check_against_measurements": "At this dose the method failed its check. With La, Al and Y, mean shifts from the blank were 0.37 V off, where predicting no shift gives 0.29, though the three came out in the measured order. From the stack with no layer, which wasn't the check's zero, they were 0.20 V off. The measured values were interpolated or scaled from other doses, and the other elements and quantities are unchecked at this one. No measured shift was compared for Ge.", "limits": "There is no silicon channel, gate metal or fixed charge, and the layer was put at the interface by hand. The potentials have no explicit long-range electrostatics. PET-MAD's energies favour large dipoles more than r²SCAN's do, so it probably exaggerates differences between layers. The slab's free faces can set its gap. The melt's height is fixed by an assumed volume for each oxide, which the added thickness mostly repeats.", "note": "This is one small glass. Its step scatters from glass to glass by 0.6 to 1.2 V, depending on the layer, so only the mean of many is a prediction. A state's shares are as the DFT code divides it among the atoms, and another division would give other shares.", "zero_of_the_shifts": "The blank only adds HfO₂ to HfO₂, which should shift nothing, yet its vacuum step lies 0.41 ± 0.05 V from that of the stack with no layer, for an unknown cause. So the zero of these shifts is unsure by about that much, and those from the blank were mostly more negative than the measured ones. This layer's mean shift is negative from the blank and positive from the stack with no layer, so the calculation doesn't show which way it moves a threshold.", "threshold_shift_of_all_cells_V": {"mean": -0.323, "standard_error": 0.074, "cells": 127, "mean_from_the_stack_with_no_layer": 0.088}, "r2SCAN": {"vacuum_step_hafnia_less_silica_eV": -1.788, "slab_gap_eV": 4.27, "highest_filled_state_shares": {"O": 0.96, "Si": 0.04, "Hf": 0.0, "Ge": 0.0}, "lowest_empty_state_shares": {"O": 0.39, "Si": 0.0, "Hf": 0.61, "Ge": 0.0}, "threshold_shift_V": 0.224, "largest_force_left_eV_per_angstrom": 0.077, "dopants": {"Ge": {"effective_coordination_number": 4.04, "oxygen_bond_angstrom": 1.754, "share_of_its_oxygens_on_Si": 0.51, "share_of_its_oxygens_on_Hf": 0.22}}, "Si_O_Si_bridges": 38, "oxygens_on_one_Si": 20, "O_O_bonds": 0}, "structure_from_the_learned_potentials": {"cell_angstrom": [10.5, 10.5, 31.0], "elements": "O O O O O O Si O O O O O Si Si O O Si O O Si O O Si Si O O O Si O Si Si O O O O O Si O O O Si O O Si Si Si O Si Si Si Si Si O O Si Si O O O O O Si O O Si O O O O O O O Hf O Hf Hf O Hf Hf Hf O Hf O O O O O O O Hf Hf O Hf Hf O O O O Hf O O O Hf O O O O Hf O O O O O Hf O O O Hf Hf Hf O Hf O O O Hf Hf O O O O O O O O O O Hf Hf O O O Hf O O O O O O O Ge O O O Ge O O O O O Ge O O O Ge Ge O Ge O Ge O Ge O Ge Ge Ge Ge O O O", "tags": "110111010000111101000011111101010110011010100010111110011111100110000001211121212222122121212111212211212112111221112111122221221122122221211122111111111111111111111111111111111111", "positions_angstrom": [[7.037, 0.186, 15.117], [4.782, 0.687, 13.295], [5.738, 10.232, 6.567], [0.92, 3.381, 12.329], [1.382, 4.848, 10.326], [5.209, 1.831, 10.098], [6.43, 6.566, 7.795], [9.888, 6.308, 11.392], [1.25, 0.537, 7.68], [0.655, 1.933, 5.56], [3.642, 8.702, 7.005], [6.142, 5.999, 9.317], [5.808, 10.187, 14.15], [4.673, 6.087, 10.012], [10.093, 1.154, 9.259], [4.835, 9.383, 15.156], [0.728, 7.141, 8.196], [1.898, 2.239, 9.969], [9.621, 7.134, 5.649], [8.644, 1.46, 8.534], [10.139, 5.967, 7.954], [3.02, 0.403, 5.887], [1.883, 3.489, 11.039], [0.672, 1.933, 13.013], [2.502, 8.624, 15.9], [9.973, 1.331, 12.093], [4.54, 6.178, 11.642], [1.193, 1.5, 15.967], [0.461, 9.756, 5.454], [3.511, 8.612, 14.672], [0.999, 1.764, 8.717], [5.787, 9.738, 10.159], [2.16, 6.698, 7.544], [1.032, 7.369, 9.77], [7.592, 0.612, 11.783], [4.944, 6.432, 7.081], [1.363, 0.512, 6.064], [8.107, 2.264, 9.859], [8.942, 7.989, 13.217], [7.773, 0.113, 8.308], [4.62, 0.34, 9.946], [8.379, 9.39, 6.138], [8.322, 3.247, 12.24], [7.14, 9.61, 7.195], [4.124, 10.233, 6.944], [3.674, 7.267, 7.716], [5.292, 2.316, 15.507], [10.28, 2.947, 6.544], [0.935, 6.278, 10.963], [8.582, 7.069, 11.935], [3.341, 0.204, 12.645], [8.556, 1.859, 11.423], [6.228, 4.085, 10.973], [0.056, 8.493, 7.601], [9.87, 8.713, 6.148], [4.114, 2.059, 16.61], [2.061, 1.136, 12.869], [2.938, 9.294, 13.323], [3.39, 3.458, 11.674], [7.942, 8.176, 10.912], [0.453, 2.045, 14.62], [9.252, 5.818, 6.597], [8.962, 2.128, 7.082], [4.055, 4.651, 9.467], [7.119, 4.33, 12.278], [9.746, 4.379, 5.953], [3.961, 7.389, 9.311], [6.796, 8.162, 7.858], [7.65, 5.815, 7.003], [4.055, 0.388, 8.438], [0.745, 3.134, 7.86], [3.483, 0.036, 11.043], [5.16, 6.728, 24.015], [8.805, 4.281, 21.423], [5.119, 0.917, 19.79], [8.714, 5.715, 19.958], [5.159, 2.844, 25.489], [7.058, 8.404, 21.438], [3.409, 4.14, 25.119], [1.754, 0.379, 20.16], [1.66, 2.845, 25.491], [6.911, 9.392, 25.116], [10.41, 0.362, 23.73], [6.909, 2.891, 23.534], [3.218, 1.875, 19.908], [5.162, 8.097, 25.487], [5.159, 0.037, 25.541], [3.319, 4.578, 19.872], [3.407, 2.89, 23.534], [1.669, 5.764, 20.334], [3.41, 9.391, 25.116], [8.6, 6.972, 21.838], [6.907, 4.141, 25.119], [10.432, 3.062, 21.457], [6.587, 9.988, 20.251], [10.34, 9.936, 19.943], [3.41, 0.363, 23.727], [5.402, 5.164, 15.87], [8.657, 6.727, 24.017], [10.413, 8.141, 23.53], [1.611, 9.475, 21.628], [8.727, 1.749, 21.814], [10.41, 9.388, 25.118], [1.563, 1.72, 21.868], [3.411, 5.613, 23.73], [10.326, 1.923, 19.657], [5.137, 1.797, 21.781], [1.659, 6.727, 24.014], [10.461, 5.068, 16.791], [10.434, 6.911, 20.021], [0.264, 4.411, 19.595], [8.66, 8.096, 25.488], [8.659, 0.038, 25.546], [6.884, 3.292, 21.403], [8.729, 3.835, 18.183], [6.812, 4.949, 20.093], [10.41, 2.888, 23.537], [8.504, 0.487, 20.019], [10.344, 8.436, 21.375], [3.371, 3.152, 21.435], [3.203, 7.088, 19.949], [5.161, 1.478, 24.016], [3.411, 8.14, 23.532], [1.659, 5.286, 25.542], [5.159, 5.287, 25.543], [4.913, 5.766, 20.147], [1.659, 1.477, 24.018], [8.661, 2.846, 25.491], [5.315, 6.482, 18.331], [8.162, 6.178, 17.852], [8.656, 5.286, 25.545], [6.908, 5.613, 23.729], [1.637, 6.995, 21.949], [6.913, 8.141, 23.531], [1.659, 8.095, 25.485], [6.912, 0.365, 23.728], [1.66, 0.036, 25.544], [3.301, 8.349, 21.466], [10.408, 4.141, 25.12], [2.816, 1.314, 15.897], [5.203, 7.27, 21.696], [8.648, 9.575, 21.655], [8.661, 1.478, 24.02], [10.407, 5.613, 23.731], [3.153, 4.669, 14.135], [8.301, 6.117, 15.26], [6.145, 3.991, 13.503], [9.033, 8.878, 15.904], [7.847, 3.609, 15.816], [2.606, 6.006, 16.718], [6.231, 3.756, 15.204], [1.882, 6.554, 12.249], [5.068, 4.321, 21.696], [6.567, 8.702, 17.114], [10.327, 3.191, 18.351], [0.648, 7.794, 17.571], [6.931, 2.018, 19.872], [0.541, 0.058, 16.298], [1.606, 4.302, 21.757], [7.488, 7.518, 19.686], [7.756, 9.897, 16.548], [4.776, 1.258, 17.844], [3.513, 3.544, 16.923], [0.437, 7.032, 14.862], [8.666, 4.963, 16.606], [3.658, 4.928, 15.842], [7.572, 5.872, 12.307], [3.377, 6.021, 12.985], [2.21, 10.042, 18.437], [6.784, 7.291, 18.044], [0.887, 2.533, 17.187], [4.721, 3.407, 10.533], [3.897, 7.1, 14.256], [6.96, 9.53, 11.437], [0.972, 6.488, 16.429], [1.443, 9.297, 17.104], [9.24, 7.524, 14.843], [3.858, 9.977, 20.548], [6.306, 9.121, 13.006], [8.269, 0.257, 17.968]]}, "structure_after_r2SCAN": {"cell_angstrom": [10.5, 10.5, 31.0], "elements": "O O O O O O Si O O O O O Si Si O O Si O O Si O O Si Si O O O Si O Si Si O O O O O Si O O O Si O O Si Si Si O Si Si Si Si Si O O Si Si O O O O O Si O O Si O O O O O O O Hf O Hf Hf O Hf Hf Hf O Hf O O O O O O O Hf Hf O Hf Hf O O O O Hf O O O Hf O O O O Hf O O O O O Hf O O O Hf Hf Hf O Hf O O O Hf Hf O O O O O O O O O O Hf Hf O O O Hf O O O O O O O Ge O O O Ge O O O O O Ge O O O Ge Ge O Ge O Ge O Ge O Ge Ge Ge Ge O O O", "tags": "110111010000111101000011111101010110011010100010111110011111100110000001211121212222122121212111212211212112111221112111122221221122122221211122111111111111111111111111111111111111", "positions_angstrom": [[6.657, 0.174, 15.092], [4.479, 0.634, 13.211], [5.738, 10.232, 6.567], [0.686, 3.354, 12.273], [1.188, 4.844, 10.299], [4.976, 1.789, 10.29], [6.43, 6.566, 7.795], [9.741, 6.376, 11.368], [1.25, 0.537, 7.68], [0.655, 1.933, 5.56], [3.642, 8.702, 7.005], [6.142, 5.999, 9.317], [5.456, 10.145, 14.109], [4.656, 6.077, 10.014], [10.085, 1.185, 9.252], [4.445, 9.402, 15.117], [0.728, 7.141, 8.196], [1.874, 2.26, 9.978], [9.621, 7.134, 5.649], [8.644, 1.46, 8.534], [10.139, 5.967, 7.954], [3.02, 0.403, 5.887], [1.708, 3.512, 11.038], [0.426, 1.904, 12.945], [2.138, 8.576, 15.886], [9.772, 1.263, 12.018], [4.442, 6.19, 11.647], [0.697, 1.42, 15.909], [0.461, 9.756, 5.454], [3.147, 8.578, 14.651], [0.999, 1.764, 8.717], [5.611, 9.702, 10.184], [2.16, 6.698, 7.544], [0.983, 7.375, 9.774], [7.391, 0.514, 11.804], [4.944, 6.432, 7.081], [1.363, 0.512, 6.064], [8.014, 2.201, 9.862], [8.619, 7.978, 13.209], [7.773, 0.113, 8.308], [4.445, 0.296, 9.989], [8.379, 9.39, 6.138], [8.039, 3.1, 12.33], [7.14, 9.61, 7.195], [4.124, 10.233, 6.944], [3.674, 7.267, 7.716], [4.811, 2.248, 15.472], [10.28, 2.947, 6.544], [0.789, 6.284, 10.949], [8.38, 7.012, 11.926], [3.043, 0.13, 12.576], [8.329, 1.773, 11.434], [6.069, 4.059, 10.966], [0.056, 8.493, 7.601], [9.87, 8.713, 6.148], [3.614, 2.008, 16.568], [1.83, 1.14, 12.808], [2.586, 9.254, 13.291], [3.199, 3.582, 11.706], [7.68, 8.081, 10.908], [0.096, 2.02, 14.528], [9.252, 5.818, 6.597], [8.962, 2.128, 7.082], [3.988, 4.665, 9.458], [6.904, 4.25, 12.317], [9.746, 4.379, 5.953], [3.961, 7.389, 9.311], [6.796, 8.162, 7.858], [7.65, 5.815, 7.003], [4.055, 0.388, 8.438], [0.745, 3.134, 7.86], [3.225, -0.082, 10.98], [4.437, 6.754, 23.97], [8.124, 4.275, 21.33], [4.445, 0.889, 19.773], [8.004, 5.688, 19.86], [4.436, 2.87, 25.443], [6.361, 8.375, 21.386], [2.687, 4.166, 25.073], [1.065, 0.362, 20.114], [0.937, 2.87, 25.445], [6.188, 9.417, 25.07], [9.687, 0.387, 23.684], [6.187, 2.916, 23.488], [2.537, 1.864, 19.861], [4.439, 8.122, 25.441], [4.437, 0.062, 25.495], [2.626, 4.57, 19.831], [2.685, 2.915, 23.488], [0.971, 5.751, 20.292], [2.687, 9.416, 25.07], [7.884, 6.974, 21.8], [6.185, 4.166, 25.073], [9.747, 3.059, 21.405], [5.903, 9.966, 20.207], [9.654, 9.906, 19.915], [2.687, 0.388, 23.681], [5.02, 5.064, 15.924], [7.935, 6.752, 23.971], [9.69, 8.166, 23.484], [0.912, 9.464, 21.578], [8.028, 1.759, 21.78], [9.687, 9.414, 25.072], [0.862, 1.72, 21.815], [2.688, 5.638, 23.684], [9.633, 1.89, 19.617], [4.436, 1.807, 21.744], [0.936, 6.752, 23.968], [9.927, 5.025, 16.805], [9.718, 6.866, 19.974], [-0.307, 4.321, 19.54], [7.937, 8.121, 25.442], [7.936, 0.063, 25.5], [6.193, 3.296, 21.351], [8.136, 3.858, 18.166], [6.106, 4.927, 20.028], [9.688, 2.914, 23.491], [7.825, 0.465, 20.002], [9.642, 8.415, 21.325], [2.669, 3.156, 21.38], [2.495, 7.077, 19.906], [4.438, 1.503, 23.97], [2.688, 8.165, 23.486], [0.937, 5.312, 25.496], [4.436, 5.312, 25.497], [4.212, 5.763, 20.087], [0.937, 1.502, 23.972], [7.938, 2.871, 25.446], [4.625, 6.52, 18.28], [7.493, 6.149, 17.771], [7.933, 5.312, 25.499], [6.186, 5.638, 23.683], [0.918, 7.005, 21.9], [6.19, 8.167, 23.485], [0.936, 8.12, 25.44], [6.189, 0.39, 23.683], [0.938, 0.061, 25.498], [2.594, 8.337, 21.418], [9.686, 4.166, 25.075], [2.318, 1.255, 15.895], [4.498, 7.263, 21.65], [7.945, 9.56, 21.611], [7.939, 1.503, 23.974], [9.685, 5.638, 23.685], [2.919, 4.637, 14.099], [7.844, 6.067, 15.194], [5.82, 3.979, 13.477], [8.516, 8.763, 15.98], [7.422, 3.534, 15.753], [2.146, 5.934, 16.649], [5.794, 3.659, 15.172], [1.734, 6.5, 12.24], [4.368, 4.33, 21.647], [5.994, 8.716, 17.087], [9.716, 3.136, 18.294], [0.22, 7.717, 17.527], [6.244, 2.011, 19.845], [0.075, -0.062, 16.12], [0.908, 4.317, 21.745], [6.806, 7.488, 19.626], [7.254, 9.845, 16.544], [4.215, 1.203, 17.821], [3.028, 3.495, 16.883], [-0.012, 6.987, 14.858], [8.123, 4.944, 16.562], [3.263, 4.884, 15.829], [7.464, 5.752, 12.329], [3.236, 5.976, 12.953], [1.557, 10.035, 18.399], [6.121, 7.269, 17.969], [0.248, 2.396, 17.143], [4.534, 3.41, 10.572], [3.621, 7.082, 14.26], [6.742, 9.442, 11.475], [0.503, 6.386, 16.402], [0.98, 9.224, 17.008], [8.79, 7.482, 14.843], [3.17, 9.965, 20.529], [6.004, 9.057, 13.015], [7.703, 0.243, 17.951]]}, "run_times": ["melt and quench of 2 cells with the learned potential PET-MAD, 64 runs (180 atoms): 3,212 to 9,440 s each on 4 vCPUs (AMD EPYC, Intel Xeon).", "r²SCAN relaxation, 128 runs (180 atoms): 86 to 940 s each on 16 vCPUs (AMD EPYC, Intel Xeon).", "HSE06 single point, 4 runs (180 atoms): 495 to 1,134 s each on 16 vCPUs (AMD EPYC)."]}